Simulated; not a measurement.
{"formula": "Nb9O21(PO4)", "space_group": "I-4", "property": "surface energy and band edges", "of": {"face": "(1 2 1)", "terminations": ["2 O (out of 3 O), with 2 O at 0.52 Å, Nb3O4 at 1.08 Å, half a plane of O at 1.29 Å and Nb3O at 1.40 Å beneath it as cut", "half a plane of O, with O at 0.85 Å, O (out of 3 O) at 1.22 Å and O at 1.56 Å beneath it as cut"]}, "method": {"name": "r²SCAN on a slab", "program": "dft"}, "notes": ["The cut isn't flat, but goes round some atoms.", "The cut breaks 9.3 Nb–O (1.91 to 2.12 Å) bonds per nm², for the two new faces together.", "The slab's two sides differ, so its energy and stress are their means, and any pair of numbers is in the order of the terminations.", "The slab is bare and stoichiometric. A learned potential (PET-OMat) chose its cut.", "The remaining notes are on the crystal's structure and ground state.", "The gap in r²SCAN is typically 20 to 30% too narrow, by our tests."], "caution": "Some of these results are doubtful; see the notes after them.", "structure": {"cell": {"a": 15.671, "c": 3.823}, "sites": [["Nb", "2a", 0, 0, 0], ["Nb", "8g", 0.1093, 0.2181, -0.0068], ["Nb", "8g", 0.1131, 0.6709, -0.0036], ["P", "2c", 0, 0.5, 0.25], ["O", "2b", 0, 0, 0.5], ["O", "8g", 0.0106, 0.7198, -0.0097], ["O", "8g", 0.0508, 0.4352, 0.469], ["O", "8g", 0.053, 0.116, -0.0023], ["O", "8g", 0.1128, 0.252, 0.4912], ["O", "8g", 0.1554, 0.3553, -0.0095], ["O", "8g", 0.1753, 0.7799, 0.0175]], "relaxed_in": "r²SCAN", "starting_structure": "a measured one from the Crystallography Open Database", "slab": {"atoms": 210, "thickness_A": 20.1, "surface_cell": {"a": 11.24, "b": 12.48, "gamma": 85.5}}}, "values": {"mean_surface_energy_J_per_m2": null, "ionisation_energy_eV": null, "electron_affinity_eV": null}, "ground_state": {"method": "r²SCAN", "program": "dft", "energy_above_hull_meV_per_atom": 0, "magnetic_order": "none"}, "notes_on_the_results": {"notes": ["As cut, the slab has an electric field inside, from a polar cut or from charge that passes between its sides, and it wasn't relaxed. Another termination of this face needn't have one. Such a field tilts a slab's levels, and makes its energy depend on its thickness. So its figures are unreliable, and none is given as a value."], "on_the_method": {"known_error": "None applies, since it gives no value."}}, "run_times": {"this_property": ["The learned potential PET-OMat, first guess at the structure, which DFT may not use (35 atoms): 13 s on 4 vCPUs (AMD EPYC).", "The learned potential PET-OMat, screening and relaxations of candidate slabs, 7 runs: from 11 s (at most 128 atoms) to 11 min (at most 128 atoms, 7 faces) on 16 vCPUs, summing to 42 min.", "r²SCAN single point, 24 runs: from 16 s (70 atoms, 4 k-points, cell with vacuum) to 13 min (175 atoms, 25 k-points, cell with vacuum) on 16 vCPUs (AMD EPYC), summing to 81 min.", "r²SCAN single point, 5 runs (35 atoms): from 50 s (32 k-points) to 79 s (48 k-points) on 4 vCPUs (AMD EPYC), summing to 5.3 min.", "r²SCAN single point, 2 runs (210 atoms, 25 k-points, cell with vacuum): 9.8 to 10 min each on 32 vCPUs (AMD EPYC).", "r²SCAN relaxation in a fixed cell, 7 runs (cell with vacuum): from 57 s (70 atoms, 10 k-points, 8 steps) to 15 min (175 atoms, 20 k-points, 11 steps) on 16 vCPUs (AMD EPYC), summing to 32 min.", "r²SCAN single point with band energies, 2 runs (cell with vacuum): 2.7 min (105 atoms, 12 k-points, bands at 21 k-points) and 5.0 min (175 atoms, 6 k-points, bands at 15 k-points) on 16 vCPUs (AMD EPYC).", "r²SCAN single point with band energies (35 atoms, 24 k-points, bands at 1 k-point): 30 s on 4 vCPUs (AMD EPYC).", "HSE06 single point with band energies (35 atoms, 24 k-points, bands at 4 k-points): 96 s on 16 vCPUs (AMD EPYC).", "HSE06 single point, 3 runs (cell with vacuum): from 2.0 min (70 atoms, 4 k-points) to 12 min (105 atoms, 6 k-points) on 16 vCPUs (AMD EPYC), summing to 20 min.", "Together these used 60 vCPU-hours.", "These runs were for 10 cuts of its faces together."]}}